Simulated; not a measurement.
{"formula": "Mo2N", "space_group": "I4_1/amd", "property": "relaxed structure and ground state", "method": {"name": "LAK", "program": "VASP 6.6.1", "in_general": "The crystal is relaxed with density functional theory in VASP, a plane-wave PAW code, using LAK, a meta-GGA functional, with spin. DFT starts from a learned potential's guess (PET-MAD or PET-OMat) where that lies near the starting structure, and from the starting structure too where the guess goes far. A few collinear magnetic orders are tried wherever a moment survives, and the relaxation keeps the starting symmetry unless such an order lowers it. All this is at 0 K, for perfectly ordered crystals, without zero-point energy, spin–orbit coupling, a Hubbard U or long-range dispersion forces. VASP gives the energies, forces and stresses, and our own optimiser moves the atoms and the cell, with the stress corrected for the finite cutoff."}, "values": {"volume_Å3_per_atom": 12.3, "density_g_per_cm3": 9.27, "formation_energy_eV_per_atom": -0.245, "band_gap_eV": 0.0, "magnetic_order": "none"}, "structure": {"origin_choice": 2, "cell": {"a": 4.305, "c": 7.964}, "sites": [["Mo", "8e", 0, 0.25, 0.1402], ["N", "4a", 0, 0.75, 0.125]], "relaxed_in": "LAK", "starting_structure": "a measured one from the Crystallography Open Database", "before_relaxation": {"space_group": "I4_1/amd", "origin_choice": 2, "cell": {"a": 4.2, "c": 8}, "sites": [["Mo", "8e", 0, 0.25, 0.133], ["N", "4a", 0, 0.75, 0.125]]}}, "measured": ["Measured at an unlisted temperature: a = 4.200 Å and c = 8.000 Å (Monatshefte für Chemie 101, 127, 1970; COD 1541975). The relaxed volume is 4.6% larger. In the measured cell, the relaxed fractional coordinates put every atom within 0.06 Å of its measured place."], "notes_on_the_results": {"notes": ["Relaxed Mo₂N: space group I4_1/amd, 6 atoms in the primitive cell, 12.30 Å³ per atom, 9.27 g/cm³", "Neighbours: Mo has 3 N (1 at 2.11 and 2 at 2.16 Å) and 12 Mo at 2.77 to 3.10 Å. N has 6 Mo (2 at 2.11 and 4 at 2.16 Å) [NMo₆ octahedron, angles 87 to 93°].", "Formation energy: −0.245 eV per atom, from bcc Mo (space group Im-3m) and N₂ molecules.", "Magnetism: no moments. No lower state came from starting with parallel spins.", "Band gap (LAK): none, so it is a metal. The density of states at the Fermi level, averaged over about 0.1 eV, is 0.67 per eV per atom."]}, "run_times": {"this_calculation": ["VASP, LAK single point, 4 runs (6 atoms): from 42 s (400 k-points, light settings) to 1.9 min (400 k-points, spin-polarised, light settings) on 4 vCPUs (AMD EPYC), summing to 4.5 min.", "The learned potential PET-OMat, finite-difference Hessian to precondition DFT's relaxation, 2 runs (6 atoms): 8 s each on 4 vCPUs (AMD EPYC).", "VASP, LAK relaxation (6 atoms, 245 k-points, 4 steps): 2.6 min on 4 vCPUs (AMD EPYC).", "VASP, LAK relaxation (6 atoms, 600 k-points, 5 steps): 2.9 min on 16 vCPUs (AMD EPYC).", "VASP, LAK single point with band energies (6 atoms, 600 k-points, bands at 163 k-points): 3.9 min on 4 vCPUs (AMD EPYC).", "Together these used 91 vCPU-minutes."]}}